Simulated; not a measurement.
{"formula": "KGdBeS3", "space_group": "Cmcm", "property": "effective masses", "method": {"name": "r²SCAN without spin–orbit coupling or phonons, as the bare bands' conductivity masses, averaged over each edge's carriers at 300 K", "program": "The DFT code and BoltzTraP2 26.3.1", "known_error": "We have no test on magnets, whose masses depend strongly on the functional."}, "notes": ["A carrier's mass is the harmonic mean over directions.", "The distance to the next band is the least at one k-point, among the states within 0.1 eV of the edge.", "Spin–orbit coupling on its heavy atoms can change the masses markedly.", "The moments are held in their order, which a real crystal may have lost at 300 K. Another order, even of nearly the same energy, can halve or double a heavy mass.", "The remaining notes are on the crystal's structure and ground state.", "The gap in r²SCAN is typically 20 to 30% too narrow, by our tests.", "r²SCAN can choose the wrong magnetic order, or give one to a crystal that really has none."], "structure": {"cell": {"a": 3.91, "b": 13.952, "c": 10.56}, "sites": [["K", "4c", 0, 0.2588, 0.25], ["Gd", "4a", 0, 0, 0], ["Be", "4c", 0, 0.5417, 0.25], ["S", "4c", 0, 0.9464, 0.25], ["S", "8f", 0, 0.3785, 0.5843]], "relaxed_in": "r²SCAN", "starting_structure": "a calculated one from the Open Quantum Materials Database"}, "values": {"electron_mass_mₑ": 1.0, "electron_masses_by_direction_mₑ": {"along a": 0.71, "along b": 1.2, "along c": 1.4}, "electron_density_of_states_mass_mₑ": 0.96, "effective_density_of_conduction_states_at_300_K_per_cm3": 2.4e+19, "distance_to_the_next_conduction_band_of_its_spin_eV": 0.14, "hole_mass_mₑ": 1.2, "hole_masses_by_direction_mₑ": {"along a": 0.44, "along b": 6.7, "along c": 16}, "hole_density_of_states_mass_mₑ": 3.3, "effective_density_of_valence_states_at_300_K_per_cm3": 1.5e+20, "distance_to_the_next_valence_band_of_its_spin_eV": 0.0}, "ground_state": {"method": "r²SCAN", "program": "dft", "energy_above_hull_meV_per_atom": 69, "magnetic_order": "antiferromagnetic"}, "notes_on_the_results": {"notes": ["The magnetic cell is twice as large as the crystal's primitive cell. That folds the bands, so the next band can be the same one, brought from another wavevector."]}, "run_times": {"this_property": ["r²SCAN single point with band energies, 6 runs (24 atoms, 72 k-points, spin-polarised): from 40 s (bands at 39 k-points) to 3.0 min (bands at 320 k-points) on 16 vCPUs (Intel Xeon), summing to 11 min.", "BoltzTraP2, band interpolation and Boltzmann transport (24 atoms, 38 bands, 775 irreducible k-points): 30 s on 4 vCPUs (Intel Xeon).", "Together these used 2.9 vCPU-hours."]}}